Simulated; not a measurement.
{"step": "Zr(N(CH3)2)3(Cp)* → Zr(cyclo[CCHCHCHCH])(N(CH3)2)3* + H*", "abbreviations": {"Cp": "cyclopentadienyl, C5H5"}, "face": "ZrSi₂(021)", "about": "Part of a network of reactions for the thermal atomic layer deposition of ZrSi2 on itself. The slab was cut from the crystal at rev-vdW-DF2's lattice (a = 3.698, b = 14.789, c = 3.674 Å), and is 8.9 Å thick, with its lowest 56% of atoms held and Si outermost. In rev-vdW-DF2 it had the lowest surface energy, by only 2.8%, of 36 endings of 9 low-index faces that aren't polar, each in its smallest cell, at chemical potentials midway between those of the film's equilibria with its two neighbouring solids. In rev-vdW-DF2's tests of this slab with Cl, CO and an adatom, a finer k-mesh than the energies' moved an energy of adsorption by up to 0.02 eV (1.3%), a wider cell (where the site was the same) by 0.03 eV (2.3%), and more held layers by 0.10 eV (7.1%), where the percentages are of those energies' mean size. By rev-vdW-DF2's static energies this ending would take up more Si even at the film's Si-poor limit, so a lone fragment here binds to a face that would probably be partly covered.", "method": "Plane-wave PAW DFT in our DFT code. rev-vdW-DF2 made the structures and vibrations, from starts that learned potentials proposed, and r²SCAN+rVV10, optB88-vdW and RPBE are single points on those structures. optB88-vdW is close kin to rev-vdW-DF2, so their agreement shows little, and RPBE has no dispersion, so it binds large fragments too weakly. A star marks what is adsorbed. Each fragment is alone in its cell on a clean face, where a film that grows is crowded and rough. Energies are electronic, with no zero-point energy unless they say so. The slab is Zr30Si60, with its lowest 50 atoms held, in a cell of 1.53 nm² by 30 Å, with a dipole correction. Its k-mesh is 2×2 shifted for structures and 2×2 shifted for energies, which are extrapolated from a Gaussian smearing of 0.2 eV. Each energy had a search for lower electronic states. rev-vdW-DF2's also tested for a magnet, and the other methods have spin only where it found one. Wavenumbers are with the slab held still, so by the reduced mass the stretch of a bond to one of its atoms is too low, by up to about half where that atom is much the lighter. Reactants and products are each at their lowest found, and apart, from runs that aren't among those timed here. For a metal complex that any cycle doses, a whole silane, H2, O2, O3 and N2O, that is only among the forms in which it lands from the gas. Free molecules and solids were relaxed in rev-vdW-DF2 too, in cells and meshes of their own, and each method has one cutoff for them and the slab. Atoms count as bonded within 1.22 times the sum of their covalent radii plus 0.1 Å, and hollows of different stacking aren't told apart.", "search": "The learned potential PET-MAD began 18 scans and 40 guesses with the bonds half made, and refined the lowest, which it also tried at 24 other places. Another learned potential climbed from 32 copies of the lowest tops. DFT tried 3 of the lowest paths, and a lower one may exist. Moves between sites and conformers are taken to be faster than the step. One calculator jumped between all these structures, which is the likely cause of any warning on its trajectory's energy.", "known_errors": ["Against 15 barriers of small molecules on Ru, Rh, Ir and NiAl, derived from measurements (three are those of functionals that match molecular beams, one of them RPBE), the mean absolute error was 0.41 eV (46% of the mean size) in rev-vdW-DF2, 0.50 (55%) in r²SCAN+rVV10, 0.35 (39%) in optB88-vdW and 0.16 (18%) in RPBE. On average rev-vdW-DF2 put the 7 from the gas 0.56 eV (77%) too low, the 5 splittings on the surface 0.29 eV (31%) too low and the 3 recombinations 0.28 eV (22%) too high. In rev-vdW-DF2, 29 differences between them of over 0.2 eV (0.87 on average) were 58% off, and 86% had the right sign. So rev-vdW-DF2 missed our pass mark (0.2 eV and 25%, with differences under 50% off and 85% right in sign). RPBE met it. Trends between faces are barely tested. No measured case had a halogen, a precursor or a large ligand, or was on Mo or a silicide.", "In all 26 whole reactions that were checked against tabulated enthalpies (of metal halides, carbonyls and RuO₄), all four methods put the way from the gaseous precursor to the film too far uphill, by a mean 1.6 to 1.9 eV a molecule (47% to 57% of the mean size). Their spread doesn't show this error, and how it's shared among the steps is unknown.", "A random 162 steps were searched again on PET-MAD alone, about three times as hard and from another seed. In rev-vdW-DF2 its top was over 0.1 eV lower (about 14% of a typical barrier) in 24, and that much higher in 11. Only 10 of the lower ones were converged saddles that lead to the products, and those were at most 0.5 eV lower.", "As a test of the program alone, VASP made r²SCAN+rVV10 single points on the same structures for 1099 steps of smaller fragments without spin. Its barriers differed from our DFT code's by a mean 0.004 eV (0.6% of their mean size), and by at most 0.03."], "outcome": "The top is a saddle that was converged on DFT's forces, with a negative curvature along its mode. DFT relaxations from its two sides gave the structures before and after it. Those could stop at 0.05 eV/Å, so either may be a shelf and no true minimum.", "top_above_the_reactants_eV": {"rev-vdW-DF2": 0.52, "r²SCAN+rVV10": 0.52, "optB88-vdW": 0.64, "RPBE": 1.09, "range": "0.57 eV, 82% of their mean size (0.12 eV without RPBE)"}, "top_above_the_free_molecule_eV": {"rev-vdW-DF2": -0.85, "r²SCAN+rVV10": -0.99, "optB88-vdW": -0.85, "RPBE": 1.54, "range": "2.53 eV, 239% of their mean size (0.14 eV without RPBE)", "signs": "differ, but only by RPBE's"}, "reaction_energy_eV": {"rev-vdW-DF2": -1.14, "r²SCAN+rVV10": -1.29, "optB88-vdW": -1.01, "RPBE": -0.36, "range": "0.93 eV, 98% of their mean size (0.28 eV without RPBE)", "signs": "agree"}, "rates": {"about": "By transition-state theory, at kT/h over the highest in free energy of the top and the two sides, with no tunnelling, diffusion or count of equivalent paths. Where two fragments meet, a constant is per site, and is to be multiplied by both coverages. The adsorbate's atoms vibrate harmonically on a rigid slab, with imaginary modes and those under 50 cm⁻¹ raised to that, which understates the entropy of what is loosely bound.", "°C": [200, 300, 400], "forward": {"rev-vdW-DF2_zero_point_change_to_the_top_eV": -0.11, "rev-vdW-DF2_prefactor_over_the_top_at_300_°C_per_s": "9.7e+10", "log10_rate_constant_per_s": {"rev-vdW-DF2": [6.6, 7.4, 7.9], "r²SCAN+rVV10": [6.6, 7.3, 7.9], "optB88-vdW": [5.3, 6.3, 7.0], "RPBE": [0.6, 2.4, 3.6], "range": [6.0, 5.0, 4.3], "range_without_RPBE": [1.3, 1.1, 0.9]}}, "backward": {"rev-vdW-DF2_zero_point_change_to_the_top_eV": -0.06, "rev-vdW-DF2_prefactor_over_the_top_at_300_°C_per_s": "7.9e+12", "log10_rate_constant_per_s": {"rev-vdW-DF2": [-4.1, -1.1, 1.0], "r²SCAN+rVV10": [-5.8, -2.5, -0.2], "optB88-vdW": [-4.1, -1.1, 1.0], "RPBE": [-2.0, 0.6, 2.5], "range": [3.8, 3.1, 2.7], "range_without_RPBE": [1.7, 1.4, 1.2]}}, "from_the_gas": {"about": "Of an ideal gas that is trapped at every collision, and then either leaves or takes this step, on 15 sites a nm².", "collisions_per_site_and_s_at_10_Pa": [4800.0, 4300.0, 4000.0], "log10_chance_per_collision": {"rev-vdW-DF2": [-0.6, -2.1, -3.1], "r²SCAN+rVV10": [0.0, -0.8, -2.0], "optB88-vdW": [-0.6, -2.0, -3.1], "RPBE": [-25.9, -23.0, -21.0], "range": [25.9, 22.2, 19.0], "range_without_RPBE": [0.6, 1.3, 1.1]}}}, "in_rev-vdW-DF2": {"apart": {"Zr(N(CH3)2)3(Cp)*": "N to 1 Si", "Zr(cyclo[CCHCHCHCH])(N(CH3)2)3*": "Zr to 2 Si and 1 Zr; N to 1 Si (×2); C to 1 Si and 1 Zr", "H*": "H to 1 Si and 1 Zr"}, "along_the_path": {"before": {"eV_against_the_top_on_the_structures_mesh": -0.47, "parting_C33–H34_Å": 1.09, "bonded": "Zr to 2 Si and 1 Zr; N to 1 Si (×2)"}, "top": {"eV_against_the_top_on_the_structures_mesh": 0.0, "parting_C33–H34_Å": 1.48, "bonded": "Zr to 2 Si and 1 Zr; N to 1 Si (×2); C to 1 Zr; H to 1 Si and 1 Zr"}, "after": {"eV_against_the_top_on_the_structures_mesh": -0.45, "parting_C33–H34_Å": 2.39, "bonded": "Zr to 2 Si and 1 Zr; N to 1 Si (×2); C to 1 Zr; H to 1 Si"}}, "at_the_top": {"bonds_to_the_slab_Å": {"Zr1–Si(s)": [3.2, 3.2], "Zr1–Zr(s)": [3.8], "N6–Si(s)": [1.96], "N15–Si(s)": [1.96], "C33–Zr(s)": [2.44], "H34–Si(s)": [1.66], "H34–Zr(s)": [2.16]}, "own_bonds_Å": {"Zr1–N6": 2.31, "C2–N6": 1.48, "N6–C7": 1.48, "Zr1–N15": 2.31, "C11–N15": 1.48, "N15–C16": 1.48, "Zr1–N24": 2.1, "C20–N24": 1.46, "N24–C25": 1.46, "Zr1–C29": 2.52, "Zr1–C31": 2.45, "C29–C31": 1.41, "Zr1–C33": 2.39, "C31–C33": 1.44, "Zr1–C35": 2.45, "C33–C35": 1.44, "Zr1–C37": 2.52, "C29–C37": 1.42, "C35–C37": 1.41}, "bader_charge_e": -1.08, "bader_charges_e": {"Zr1": 2.08, "C2": 0.27, "N6": -1.34, "C7": 0.3, "C11": 0.27, "N15": -1.34, "C16": 0.3, "C20": 0.35, "N24": -1.12, "C25": 0.32, "C29": -0.15, "C31": -0.15, "C33": -0.46, "C35": -0.15, "C37": -0.15}, "work_function_eV": {"clean": 4.93, "with_it": 3.35}, "d_band_centre_of_the_bonded_atoms_when_clean_eV": 1.31, "largest_move_of_a_slab_atom_Å": 0.29, "wavenumbers_cm-1": "299i 43 47 51 84 91 109 111 142 148 155 165 179 182 198 207 215 229 236 241 252 261 278 297 305 315 333 337 349 364 399 417 434 474 481 505 530 585 655 732 792 813 833 842 867 874 878 890 929 1008 1010 1012 1029 1031 1044 1062 1062 1064 1082 1085 1087 1106 1111 1119 1122 1123 1180 1189 1191 1218 1285 1356 1377 1378 1387 1395 1397 1398 1402 1404 1411 1422 1424 1429 1430 1435 1438 1442 1444 1447 1452 1464 2858 2864 2875 2878 2887 2896 2896 2898 2938 2942 2951 2952 2994 2996 3037 3037 3038 3075 3114 3126 3140 3142", "structure_Å": "Zr1 0.00 0.00 2.70; C2 -0.12 3.04 2.42; H3 -0.10 3.23 3.50; H4 0.89 2.80 2.05; H5 -0.41 3.98 1.91; N6 -1.08 1.96 2.11; C7 -2.35 2.32 2.77; H8 -2.26 2.19 3.87; H9 -3.19 1.71 2.40; H10 -2.60 3.37 2.56; C11 3.04 0.21 2.42; H12 3.22 0.26 3.50; H13 2.69 1.19 2.05; H14 4.00 0.03 1.91; N15 2.07 -0.86 2.11; C16 2.56 -2.08 2.77; H17 3.64 -2.21 2.56; H18 2.42 -2.01 3.87; H19 2.05 -2.98 2.40; C20 0.08 0.09 5.97; H21 0.95 -0.27 6.55; H22 -0.65 -0.72 5.91; H23 -0.37 0.92 6.56; N24 0.50 0.56 4.66; C25 1.47 1.64 4.88; H26 2.34 1.27 5.47; H27 1.86 2.07 3.95; H28 1.01 2.46 5.47; C29 -0.91 -2.08 3.78; H30 -0.43 -2.52 4.65; C31 -0.59 -2.36 2.43; H32 0.14 -3.08 2.08; C33 -1.40 -1.56 1.55; H34 -2.11 -2.36 0.53; C35 -2.29 -0.85 2.43; H36 -3.08 -0.20 2.07; C37 -1.97 -1.13 3.77; H38 -2.46 -0.70 4.65; Zr(s) -0.97 -1.09 -0.81; Si(s) -1.24 1.57 0.20; Si(s) 1.70 -1.06 0.20; Si(s) -2.89 -3.23 -0.65"}}, "notes": ["Zr(N(CH3)2)3(Cp)* is taken as it lands from the gas, with no full bond from its Zr to the slab. A form with one may be much lower, and may be the one in which it lands on another face.", "Whatever has over nine atoms other than H is in a wider cell than the rest. Each energy is taken against its own cell's clean slab.", "In RPBE the reactant lies above the free molecule at this structure, so that method's rates here mean little."], "run_times": ["a search for a fragment's poses with the learned potential PET-MAD (128 atoms): 1,498 s on 16 vCPUs (AMD EPYC).", "a search for a step's saddles with the learned potential PET-MAD (128 atoms): 3,203 s on 16 vCPUs (Intel Xeon).", "rev-vdW-DF2 search for a saddle and its ends in our DFT code, with the learned potential PET-MAD choosing the steps, 2 runs (128 atoms): 1,703 to 1,805 s each on 16 vCPUs (AMD EPYC, Intel Xeon).", "rev-vdW-DF2 relaxation of a slab in our DFT code (90 atoms): 52 s on 16 vCPUs (AMD EPYC).", "rev-vdW-DF2 single point on a slab in our DFT code, with a search for lower electronic states, 3 runs (90 to 128 atoms): 37 to 309 s each on 16 vCPUs (AMD EPYC, Intel Xeon).", "r²SCAN+rVV10 single point on a slab in our DFT code, with a search for lower electronic states, 2 runs (90 to 128 atoms): 193 to 262 s each on 16 vCPUs (Intel Xeon).", "optB88-vdW single point on a slab in our DFT code, with a search for lower electronic states, 2 runs (90 to 128 atoms): 37 to 63 s each on 16 vCPUs (AMD EPYC).", "RPBE single point on a slab in our DFT code, with a search for lower electronic states, 2 runs (90 to 128 atoms): 56 to 113 s each on 16 vCPUs (Intel Xeon).", "searches for saddles and their ends with a learned potential, and not DFT (128 atoms): 39 s on one shared H100.", "rev-vdW-DF2 force constants of an adsorbate by finite differences in our DFT code, 7 runs (128 atoms): 630 to 1,969 s each on 16 vCPUs (AMD EPYC, Intel Xeon)."]}